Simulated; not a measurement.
{"series": "Ions by the loss of H from MoCpₙH, in the gas", "what_changes": "the number of Cp ligands, n", "about": "These values are gathered from the members' own records, and the series may have further members that aren't given here. A pair of members is compared in the methods that have both. The methods disagree on it if two put it in opposite orders, each by more than any stated margin, and it's otherwise too close to tell if one is within that margin. Signs are counted likewise. A percentage is null where the mean size is within the margin. Agreement between methods doesn't show that they're right.", "quantities": [{"quantity": "the threshold at 0 K of dissociative attachment, with the electron on what is lost, in eV", "methods_and_checks": ["A threshold is the least energy that an electron has to bring for the parts at rest, with no barrier or resonance calculated, and a negative one means that the step gives out energy. Single points in PySCF, in a triple-zeta basis with diffuse functions (quadruple zeta for CCSD(T)), on ωB97X-D3(BJ) structures, with a shared spin–orbit shift and, unless the value is vertical, zero-point energy. A member may never have been made. Each ion has the lowest form that any start reached. Other isomers weren't searched for, and may lie lower. Thresholds of attachment aren't checked against measurements."], "members": [{"member": "e⁻ + MoH → Mo + H⁻", "ωB97M-V": 1.6, "PBE0-D3(BJ)": 1.67, "r²SCAN-D4": 1.62, "B2GP-PLYP-D3(BJ)": 1.81, "CCSD(T)": 1.6}, {"member": "e⁻ + MoCpH → MoCp + H⁻", "note": "The quintet of MoCpH lies too close to its triplet to be sure of its spin.", "ωB97M-V": 2.35, "PBE0-D3(BJ)": 2.41, "r²SCAN-D4": 2.3, "B2GP-PLYP-D3(BJ)": 2.67, "CCSD(T)": 2.48}, {"member": "e⁻ + MoCp2H → MoCp2 + H⁻", "ωB97M-V": 1.85, "PBE0-D3(BJ)": 1.99, "r²SCAN-D4": 1.99, "B2GP-PLYP-D3(BJ)": 2.21}], "agreement": {"margin": 0.05, "all methods": {"on_each_member's_sign": {"agree": 3, "disagree": 0}, "on_each_pair's_order": {"agree": 3, "disagree": 0}}, "PBE0-D3(BJ) against ωB97M-V": {"on_each_member's_sign": {"agree": 3, "disagree": 0}, "on_each_pair's_order": {"agree": 3, "disagree": 0}, "mean_difference": 0.09, "mean_absolute_difference_as_percent_of_the_mean_size": 4.7, "mean_absolute_difference_in_changes_between_members_as_percent_of_their_mean_size": 10.7}, "r²SCAN-D4 against ωB97M-V": {"on_each_member's_sign": {"agree": 3, "disagree": 0}, "on_each_pair's_order": {"agree": 3, "disagree": 0}, "mean_difference": 0.0367, "mean_absolute_difference_as_percent_of_the_mean_size": 3.6, "mean_absolute_difference_in_changes_between_members_as_percent_of_their_mean_size": 25.3}, "B2GP-PLYP-D3(BJ) against ωB97M-V": {"on_each_member's_sign": {"agree": 3, "disagree": 0}, "on_each_pair's_order": {"agree": 3, "disagree": 0}, "mean_difference": 0.297, "mean_absolute_difference_as_percent_of_the_mean_size": 15.3, "mean_absolute_difference_in_changes_between_members_as_percent_of_their_mean_size": 20.0}, "CCSD(T) against ωB97M-V": {"on_each_member's_sign": {"agree": 2, "disagree": 0}, "on_each_pair's_order": {"agree": 1, "disagree": 0}, "mean_difference": 0.065, "mean_absolute_difference_as_percent_of_the_mean_size": 3.3, "mean_absolute_difference_in_changes_between_members_as_percent_of_their_mean_size": 17.3}}}, {"quantity": "the threshold at 0 K of dissociative ionisation, in eV", "methods_and_checks": ["A threshold is the least energy that an electron has to bring for the parts at rest, with no barrier or resonance calculated, and a negative one means that the step gives out energy. Single points in PySCF, in a triple-zeta basis with diffuse functions (quadruple zeta for CCSD(T)), on ωB97X-D3(BJ) structures, with a shared spin–orbit shift and, unless the value is vertical, zero-point energy. A member may never have been made. Each ion has the lowest form that any start reached. Other isomers weren't searched for, and may lie lower. The check that follows covers only the members that are marked as within it. On 16 measured thresholds of dissociative ionisation (of halomethanes, three hydrides and three carbonyls), ωB97M-V is off by a mean of 0.25 eV (2.1%), which passes the limit of 3% that was set beforehand, as do its trends."], "members": [{"member": "e⁻ + MoH → Mo⁺ + H + 2 e⁻", "ωB97M-V": 9.28, "PBE0-D3(BJ)": 9.45, "r²SCAN-D4": 9.78, "B2GP-PLYP-D3(BJ)": 9.29, "CCSD(T)": 9.41}, {"member": "e⁻ + MoCpH → MoCp⁺ + H + 2 e⁻", "note": "The quintet of MoCpH lies too close to its triplet to be sure of its spin.", "ωB97M-V": 8.86, "PBE0-D3(BJ)": 8.78, "r²SCAN-D4": 8.91, "B2GP-PLYP-D3(BJ)": 8.81, "CCSD(T)": 8.97}, {"member": "e⁻ + MoCp2H → MoCp2⁺ + H + 2 e⁻", "ωB97M-V": 8.48, "PBE0-D3(BJ)": 8.38, "r²SCAN-D4": 8.51, "B2GP-PLYP-D3(BJ)": 8.62}], "agreement": {"margin": 0.05, "all methods": {"on_each_member's_sign": {"agree": 3, "disagree": 0}, "on_each_pair's_order": {"agree": 3, "disagree": 0}}, "PBE0-D3(BJ) against ωB97M-V": {"on_each_member's_sign": {"agree": 3, "disagree": 0}, "on_each_pair's_order": {"agree": 3, "disagree": 0}, "mean_difference": -0.00333, "mean_absolute_difference_as_percent_of_the_mean_size": 1.3, "mean_absolute_difference_in_changes_between_members_as_percent_of_their_mean_size": 33.7}, "r²SCAN-D4 against ωB97M-V": {"on_each_member's_sign": {"agree": 3, "disagree": 0}, "on_each_pair's_order": {"agree": 3, "disagree": 0}, "mean_difference": 0.193, "mean_absolute_difference_as_percent_of_the_mean_size": 2.2, "mean_absolute_difference_in_changes_between_members_as_percent_of_their_mean_size": 58.8}, "B2GP-PLYP-D3(BJ) against ωB97M-V": {"on_each_member's_sign": {"agree": 3, "disagree": 0}, "on_each_pair's_order": {"agree": 3, "disagree": 0}, "mean_difference": 0.0333, "mean_absolute_difference_as_percent_of_the_mean_size": 0.8, "mean_absolute_difference_in_changes_between_members_as_percent_of_their_mean_size": 23.7}, "CCSD(T) against ωB97M-V": {"on_each_member's_sign": {"agree": 2, "disagree": 0}, "on_each_pair's_order": {"agree": 1, "disagree": 0}, "mean_difference": 0.12, "mean_absolute_difference_as_percent_of_the_mean_size": 1.3, "mean_absolute_difference_in_changes_between_members_as_percent_of_their_mean_size": 4.8}}}, {"quantity": "the threshold at 0 K of dissociative attachment, with the electron on what remains, in eV", "methods_and_checks": ["A threshold is the least energy that an electron has to bring for the parts at rest, with no barrier or resonance calculated, and a negative one means that the step gives out energy. Single points in PySCF, in a triple-zeta basis with diffuse functions (quadruple zeta for CCSD(T)), on ωB97X-D3(BJ) structures, with a shared spin–orbit shift and, unless the value is vertical, zero-point energy. A member may never have been made. Each ion has the lowest form that any start reached. Other isomers weren't searched for, and may lie lower. Thresholds of attachment aren't checked against measurements."], "members": [{"member": "e⁻ + MoH → Mo⁻ + H", "ωB97M-V": 1.75, "PBE0-D3(BJ)": 1.91, "r²SCAN-D4": 1.98, "B2GP-PLYP-D3(BJ)": 1.75, "CCSD(T)": 1.62}, {"member": "e⁻ + MoCpH → MoCp⁻ + H", "note": "The quintet of MoCpH lies too close to its triplet to be sure of its spin.", "ωB97M-V": 2.17, "PBE0-D3(BJ)": 2.03, "r²SCAN-D4": 1.92, "B2GP-PLYP-D3(BJ)": 2.23, "CCSD(T)": 2.08}, {"member": "e⁻ + MoCp2H → MoCp2⁻ + H", "ωB97M-V": 2.16, "PBE0-D3(BJ)": 2.09, "r²SCAN-D4": 2.16, "B2GP-PLYP-D3(BJ)": 1.96}], "agreement": {"margin": 0.05, "all methods": {"on_each_member's_sign": {"agree": 3, "disagree": 0}, "on_each_pair's_order": {"agree": 1, "disagree": 2}}, "PBE0-D3(BJ) against ωB97M-V": {"on_each_member's_sign": {"agree": 3, "disagree": 0}, "on_each_pair's_order": {"agree": 2, "disagree": 0, "too_close_to_tell": 1}, "mean_difference": -0.0167, "mean_absolute_difference_as_percent_of_the_mean_size": 6.1, "mean_absolute_difference_in_changes_between_members_as_percent_of_their_mean_size": 71.4}, "r²SCAN-D4 against ωB97M-V": {"on_each_member's_sign": {"agree": 3, "disagree": 0}, "on_each_pair's_order": {"agree": 1, "disagree": 1, "too_close_to_tell": 1}, "mean_difference": -0.00667, "mean_absolute_difference_as_percent_of_the_mean_size": 7.9, "mean_absolute_difference_in_changes_between_members_as_percent_of_their_mean_size": 114.3}, "B2GP-PLYP-D3(BJ) against ωB97M-V": {"on_each_member's_sign": {"agree": 3, "disagree": 0}, "on_each_pair's_order": {"agree": 2, "disagree": 0, "too_close_to_tell": 1}, "mean_difference": -0.0467, "mean_absolute_difference_as_percent_of_the_mean_size": 4.3, "mean_absolute_difference_in_changes_between_members_as_percent_of_their_mean_size": 61.9}, "CCSD(T) against ωB97M-V": {"on_each_member's_sign": {"agree": 2, "disagree": 0}, "on_each_pair's_order": {"agree": 1, "disagree": 0}, "mean_difference": -0.11, "mean_absolute_difference_as_percent_of_the_mean_size": 5.6, "mean_absolute_difference_in_changes_between_members_as_percent_of_their_mean_size": 9.5}}}]}